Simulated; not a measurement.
{"material": "amorphous SiO₂/largely crystalline HfO₂ with an oxide layer of 50% Dy and 50% Pa", "family": "dipole layers between amorphous silica and largely crystalline hafnia", "design": {"dopant": "Dy", "codopant": "Pa", "share": 50}, "added_cations_1e14_per_cm2": {"Dy": 3.63, "Pa": 3.63}, "method": "Learned potentials made this structure. NEP89 quenched the two films, and PET-MAD relaxed them, and then, with every mass set to 25 u, melted the middle of the stack at 5000 K, held it at 3200 K for 4.5 ps, cooled it to 1400 K in 9 ps and then to 100 K, and relaxed it. r²SCAN in our DFT code at 500 eV (PAW, Γ point, dipole correction) then relaxed it for up to 12 steps, towards 0.12 eV/Å. Atoms tagged 0 stayed where the potentials put them, and those tagged 2 moved as one body. The undoped stacks' and crystalline oxides' values were calculated beforehand in our DFT code, with the same PAW files. A threshold shift is the vacuum step of a blank, which is the same stack with a layer of HfO₂, less this stack's. The learned potential is poor for open 4f shells, so it melted Y in place of Dy, and only the DFT relaxation tells the two apart. There Dy is trivalent, with its 4f electrons held in the core, so their levels are left out of the gap.", "check_against_measurements": "This method missed its check: for six elements, differences between mean shifts were 0.32 V off, where 0.25 was allowed and predicting no change gives 0.44. That supports a large change's direction, and not its size. The other quantities are unchecked. Measured with Dy alone, in other stacks: about −0.25 V from a 1 nm cap, of which an unknown share reached the interface (Van Elshocht et al., Journal of Vacuum Science and Technology B 27, 209, 2009). No measured shift was compared for Pa.", "limits": "There is no silicon channel, gate metal or fixed charge, and the layer was put at the interface by hand. The potentials have no explicit long-range electrostatics. PET-MAD's energies favour large dipoles more than r²SCAN's do, so it probably exaggerates differences between layers. The slab's free faces can set its gap. The melt's height is fixed by an assumed volume for each oxide, which the added thickness mostly repeats.", "note": "This is one small glass. Its step scatters from glass to glass by 0.6 to 1.2 V, depending on the layer, so only the mean of many is a prediction. A state's shares are as our DFT code divides it among the atoms, and another division would give other shares.", "caution": "Some of these results are doubtful; see the notes after them.", "zero_of_the_shifts": "The blank only adds HfO₂ to HfO₂, which should shift nothing, yet its vacuum step lies 0.26 ± 0.05 V from that of the stack with no layer, for an unknown cause. So the zero of these shifts is unsure by about that much, and those from the blank were mostly more negative than the measured ones. This layer's mean shift is negative from the blank and positive from the stack with no layer, so the calculation doesn't show which way it moves a threshold.", "threshold_shift_of_all_cells_V": {"mean": -0.192, "standard_error": 0.068, "cells": 128, "mean_from_the_stack_with_no_layer": 0.073}, "r2SCAN": {"vacuum_step_hafnia_less_silica_eV": -1.544, "slab_gap_eV": 3.098, "highest_filled_state_shares": {"O": 0.93, "Si": 0.03, "Hf": 0.0, "Pa": 0.03, "Dy": 0.01}, "lowest_empty_state_shares": {"O": 0.1, "Si": 0.0, "Hf": 0.0, "Pa": 0.89, "Dy": 0.0}, "threshold_shift_V": -0.136, "largest_force_left_eV_per_angstrom": 0.062, "dopants": {"Dy": {"effective_coordination_number": 5.36, "oxygen_bond_angstrom": 2.261, "share_of_its_oxygens_on_Si": 0.29, "share_of_its_oxygens_on_Hf": 0.62}, "Pa": {"effective_coordination_number": 5.08, "oxygen_bond_angstrom": 2.173, "share_of_its_oxygens_on_Si": 0.44, "share_of_its_oxygens_on_Hf": 0.33}}, "Si_O_Si_bridges": 41, "oxygens_on_one_Si": 14, "O_O_bonds": 0}, "structure_from_the_learned_potentials": {"cell_angstrom": [10.5, 10.5, 30.0], "elements": "O O Si O O Si O Si Si O O O Si O O O O O O O O O O Si O O O O O Si Si O Si Si O O O O Si O O O O Si Si O Si Si Si O O Si Si O Si O O O Si O O O Si O Si O O Si O O O Si O O Hf O O O Hf O Hf O O O O O O Hf O O Hf O O O O O Hf O Hf O Hf O Hf O Hf Hf O Hf Hf Hf O Hf O O Hf O O Hf O Hf O Hf O O O O O O O O Hf Hf O Hf O O O O Hf O Hf O O O O O Pa O Dy O O O Dy Dy O O O O Pa O Dy Pa O O O O Pa O", "tags": "101110010000011110111100011001100101111000100010100000101101001000011010121221211211122112111121122211222212222121212122112212211112111222211212111111111111111111111111", "positions_angstrom": [[7.24, 8.352, 11.778], [4.267, 9.809, 9.024], [3.237, 1.304, 12.149], [0.226, 9.477, 18.896], [8.209, 3.409, 11.807], [1.011, 0.326, 6.977], [6.202, 9.382, 7.103], [9.668, 0.088, 12.062], [4.406, 6.244, 7.445], [1.91, 1.123, 5.875], [3.037, 5.492, 7.836], [6.726, 3.792, 5.416], [10.164, 8.204, 6.864], [1.117, 6.401, 10.195], [10.026, 1.622, 11.721], [2.179, 2.293, 12.774], [8.078, 7.191, 14.19], [7.624, 4.59, 7.834], [2.147, 9.139, 10.564], [8.552, 0.04, 13.234], [4.748, 1.744, 12.626], [3.023, 1.082, 10.508], [8.337, 10.475, 8.094], [10.288, 6.881, 9.405], [7.386, 8.302, 9.142], [2.031, 4.011, 9.624], [9.113, 9.788, 10.739], [5.408, 3.419, 7.697], [9.9, 5.67, 8.399], [1.951, 9.247, 12.179], [6.864, 7.501, 13.145], [10.489, 1.35, 7.682], [3.357, 1.663, 6.402], [1.462, 4.941, 10.821], [8.288, 2.269, 6.762], [5.434, 4.4, 20.947], [2.481, 5.268, 12.091], [2.918, 5.986, 18.978], [8.234, 8.435, 10.533], [9.252, 4.658, 5.912], [2.946, 2.609, 7.683], [0.332, 9.541, 6.251], [3.106, 10.249, 12.739], [2.288, 4.052, 8.011], [7.985, 3.82, 6.444], [8.599, 2.178, 9.398], [7.553, 2.516, 10.599], [4.647, 9.438, 7.483], [2.804, 10.259, 9.578], [0.233, 6.815, 6.229], [1.908, 10.267, 8.201], [6.268, 4.406, 8.687], [8.918, 1.454, 8.0], [4.84, 5.424, 6.079], [1.554, 1.976, 17.446], [10.433, 8.205, 8.478], [0.502, 9.832, 12.55], [6.425, 3.634, 10.095], [7.622, 9.087, 7.757], [9.194, 7.135, 10.55], [4.16, 0.255, 6.63], [5.475, 5.844, 8.654], [9.775, 3.148, 12.267], [4.175, 7.852, 7.236], [10.364, 5.351, 6.867], [8.543, 8.26, 6.704], [1.026, 4.237, 7.01], [2.607, 6.388, 13.309], [6.409, 6.001, 12.639], [4.233, 2.712, 5.486], [6.922, 1.189, 11.244], [5.255, 3.833, 6.101], [0.224, 6.092, 18.969], [6.536, 0.746, 24.524], [6.861, 2.566, 20.465], [6.54, 4.245, 24.534], [1.285, 0.744, 24.525], [7.924, 0.713, 20.575], [2.581, 9.486, 24.156], [1.914, 5.788, 14.658], [6.812, 6.032, 20.418], [9.307, 2.494, 22.765], [5.42, 0.601, 20.85], [1.457, 3.19, 16.45], [8.095, 2.446, 18.762], [8.978, 7.746, 24.577], [6.585, 5.992, 22.572], [4.211, 4.362, 19.225], [7.915, 4.315, 20.516], [6.581, 9.496, 22.567], [1.531, 5.932, 20.46], [0.139, 0.757, 20.858], [4.232, 4.349, 17.173], [5.396, 7.762, 20.897], [6.586, 2.502, 22.57], [8.099, 9.374, 18.822], [6.828, 9.805, 17.13], [1.333, 5.99, 22.572], [2.583, 2.49, 24.158], [6.537, 7.747, 24.526], [6.798, 9.406, 20.497], [5.424, 6.068, 18.908], [7.833, 9.492, 24.151], [4.053, 9.488, 22.765], [10.419, 0.744, 23.051], [7.834, 2.492, 24.155], [5.506, 9.314, 18.848], [7.834, 5.993, 24.157], [2.582, 5.988, 24.16], [10.418, 7.743, 23.051], [3.727, 7.74, 24.582], [4.337, 0.719, 19.105], [3.731, 4.238, 24.584], [0.318, 2.179, 18.627], [5.168, 7.74, 23.055], [2.918, 9.526, 18.789], [4.056, 5.99, 22.772], [9.235, 0.688, 19.023], [1.285, 7.74, 24.528], [10.422, 4.243, 23.055], [2.702, 4.067, 20.551], [1.587, 9.544, 20.488], [8.978, 0.74, 24.576], [9.305, 9.494, 22.759], [3.384, 7.643, 16.974], [3.726, 0.735, 24.578], [1.336, 2.5, 22.571], [2.68, 7.79, 20.657], [0.214, 4.138, 20.835], [5.639, 0.903, 17.492], [4.056, 7.709, 19.162], [5.172, 4.242, 23.059], [9.758, 7.721, 17.002], [1.525, 2.402, 20.464], [2.734, 0.76, 20.673], [4.058, 2.492, 22.771], [1.332, 9.491, 22.568], [8.981, 4.241, 24.578], [5.167, 0.74, 23.052], [0.18, 7.776, 20.912], [9.455, 7.704, 19.187], [1.289, 4.242, 24.533], [8.102, 6.211, 18.639], [9.306, 5.993, 22.768], [2.005, 7.805, 12.879], [8.57, 4.366, 16.677], [4.147, 5.888, 15.904], [2.8, 2.16, 18.538], [7.304, 2.337, 16.471], [7.986, 7.714, 20.711], [6.598, 0.221, 15.278], [4.046, 3.979, 14.466], [1.435, 8.931, 17.102], [1.59, 3.573, 14.37], [1.508, 0.513, 16.779], [8.493, 0.581, 17.076], [6.24, 5.27, 15.329], [5.28, 2.605, 19.246], [6.437, 0.252, 13.221], [0.16, 4.209, 11.4], [9.39, 4.294, 18.853], [8.105, 6.409, 16.211], [6.634, 7.87, 16.59], [4.136, 6.562, 13.822], [6.808, 2.662, 14.276], [5.878, 8.657, 13.724], [5.745, 4.127, 13.359], [10.014, 3.404, 13.81]]}, "structure_after_r2SCAN": {"cell_angstrom": [10.5, 10.5, 30.0], "elements": "O O Si O O Si O Si Si O O O Si O O O O O O O O O O Si O O O O O Si Si O Si Si O O O O Si O O O O Si Si O Si Si Si O O Si Si O Si O O O Si O O O Si O Si O O Si O O O Si O O Hf O O O Hf O Hf O O O O O O Hf O O Hf O O O O O Hf O Hf O Hf O Hf O Hf Hf O Hf Hf Hf O Hf O O Hf O O Hf O Hf O Hf O O O O O O O O Hf Hf O Hf O O O O Hf O Hf O O O O O Pa O Dy O O O Dy Dy O O O O Pa O Dy Pa O O O O Pa O", "tags": "101110010000011110111100011001100101111000100010100000101101001000011010121221211211122112111121122211222212222121212122112212211112111222211212111111111111111111111111", "positions_angstrom": [[7.206, 8.191, 11.74], [4.267, 9.809, 9.024], [3.076, 1.259, 12.114], [-0.366, 8.998, 18.695], [8.132, 3.388, 11.802], [1.011, 0.326, 6.977], [6.202, 9.382, 7.103], [9.552, 0.053, 12.095], [4.406, 6.244, 7.445], [1.91, 1.123, 5.875], [3.037, 5.492, 7.836], [6.726, 3.792, 5.416], [10.164, 8.204, 6.864], [1.119, 6.389, 10.172], [9.911, 1.591, 11.778], [2.002, 2.209, 12.755], [7.705, 6.921, 14.108], [7.624, 4.59, 7.834], [2.104, 9.09, 10.551], [8.386, -0.052, 13.219], [4.599, 1.73, 12.499], [2.909, 1.047, 10.482], [8.337, 10.475, 8.094], [10.288, 6.881, 9.405], [7.386, 8.302, 9.142], [2.059, 3.996, 9.625], [9.03, 9.766, 10.755], [5.408, 3.419, 7.697], [9.9, 5.67, 8.399], [1.846, 9.192, 12.159], [6.584, 7.3, 12.975], [10.489, 1.35, 7.682], [3.357, 1.663, 6.402], [1.402, 4.911, 10.784], [8.288, 2.269, 6.762], [4.769, 3.947, 20.684], [2.349, 5.222, 12.1], [2.32, 5.561, 18.804], [8.216, 8.385, 10.532], [9.252, 4.658, 5.912], [2.946, 2.609, 7.683], [0.332, 9.541, 6.251], [3.001, 10.205, 12.722], [2.288, 4.052, 8.011], [7.985, 3.82, 6.444], [8.599, 2.178, 9.398], [7.52, 2.483, 10.574], [4.647, 9.438, 7.483], [2.777, 10.21, 9.57], [0.233, 6.815, 6.229], [1.908, 10.267, 8.201], [6.268, 4.406, 8.687], [8.918, 1.454, 8.0], [4.84, 5.424, 6.079], [0.942, 1.515, 17.246], [10.433, 8.205, 8.478], [0.403, 9.794, 12.554], [6.394, 3.606, 10.081], [7.622, 9.087, 7.757], [9.204, 7.113, 10.555], [4.16, 0.255, 6.63], [5.475, 5.844, 8.654], [9.724, 3.163, 12.213], [4.175, 7.852, 7.236], [10.364, 5.351, 6.867], [8.543, 8.26, 6.704], [1.026, 4.237, 7.01], [2.457, 6.331, 13.316], [6.054, 5.838, 12.443], [4.233, 2.712, 5.486], [6.852, 1.167, 11.2], [5.255, 3.833, 6.101], [-0.373, 5.628, 18.773], [5.876, 0.278, 24.305], [6.212, 2.099, 20.244], [5.879, 3.777, 24.315], [0.624, 0.276, 24.306], [7.283, 0.232, 20.386], [1.92, 9.018, 23.937], [1.777, 5.708, 14.66], [6.166, 5.56, 20.18], [8.646, 2.026, 22.546], [4.781, 0.164, 20.612], [0.846, 2.748, 16.284], [7.506, 1.963, 18.597], [8.317, 7.278, 24.358], [5.924, 5.524, 22.354], [3.572, 3.9, 18.909], [7.266, 3.856, 20.304], [5.92, 9.027, 22.348], [0.922, 5.463, 20.256], [-0.5, 0.284, 20.648], [3.602, 4.049, 16.848], [4.762, 7.28, 20.684], [5.925, 2.034, 22.352], [7.5, 8.894, 18.63], [6.271, 9.301, 16.91], [0.672, 5.522, 22.354], [1.922, 2.021, 23.939], [5.876, 7.279, 24.307], [6.175, 8.94, 20.289], [4.813, 5.624, 18.617], [7.172, 9.024, 23.932], [3.392, 9.02, 22.546], [9.758, 0.275, 22.832], [7.173, 2.023, 23.936], [4.914, 8.84, 18.637], [7.173, 5.524, 23.939], [1.921, 5.519, 23.941], [9.758, 7.274, 22.833], [3.066, 7.272, 24.364], [3.741, 0.26, 18.86], [3.07, 3.77, 24.366], [-0.273, 1.699, 18.439], [4.507, 7.272, 22.836], [2.314, 9.095, 18.622], [3.395, 5.522, 22.553], [8.64, 0.208, 18.873], [0.624, 7.271, 24.309], [9.761, 3.775, 22.836], [2.076, 3.595, 20.268], [0.971, 9.106, 20.293], [8.317, 0.272, 24.357], [8.644, 9.026, 22.54], [2.918, 7.301, 16.874], [3.065, 0.266, 24.359], [0.675, 2.031, 22.352], [2.03, 7.346, 20.479], [-0.411, 3.673, 20.638], [5.091, 0.387, 17.274], [3.434, 7.279, 19.008], [4.512, 3.774, 22.84], [9.238, 7.287, 16.827], [0.918, 1.943, 20.267], [2.11, 0.321, 20.477], [3.397, 2.024, 22.552], [0.671, 9.022, 22.35], [8.32, 3.773, 24.359], [4.506, 0.272, 22.834], [-0.467, 7.314, 20.713], [8.854, 7.246, 19.024], [0.628, 3.774, 24.314], [7.526, 5.757, 18.403], [8.645, 5.524, 22.55], [1.859, 7.747, 12.858], [8.079, 3.877, 16.55], [4.035, 5.779, 15.855], [2.224, 1.691, 18.297], [6.806, 1.849, 16.35], [7.344, 7.233, 20.507], [6.218, -0.109, 15.123], [3.87, 3.924, 14.156], [0.878, 8.485, 16.898], [1.527, 3.473, 14.423], [0.91, 0.053, 16.584], [7.956, 0.089, 16.924], [6.027, 4.876, 15.119], [4.698, 2.163, 18.942], [6.269, 0.103, 13.093], [0.06, 4.148, 11.222], [8.791, 3.817, 18.705], [7.76, 5.93, 16.031], [6.031, 7.317, 16.377], [3.955, 6.581, 13.892], [6.601, 2.277, 14.104], [5.62, 8.539, 13.425], [5.596, 3.848, 13.174], [10.005, 3.546, 13.713]]}, "notes_on_the_results": {"known_limit": "Where our DFT code holds a lanthanide's 4f shell in the core, it uses pslibrary's PAW files with an added f projector. That projector was set by agreement with VASP, so a repeat in VASP isn't wholly independent. "}, "run_times": ["melt and quench of 2 cells with the learned potential PET-MAD, 64 runs (168 atoms): 2,068 to 5,717 s each on 4 vCPUs (AMD EPYC, Intel Xeon).", "r²SCAN relaxation in our DFT code, 128 runs (168 atoms): 324 to 1,745 s each on 16 vCPUs (AMD EPYC, Intel Xeon).", "HSE06 single point in our DFT code, 4 runs (168 atoms): 558 to 1,203 s each on 16 vCPUs (AMD EPYC, Intel Xeon)."]}